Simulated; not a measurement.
{"formula": "Na2MnRh2S6", "space_group": "C2/m", "property": "effective masses", "method": {"name": "r²SCAN without spin–orbit coupling or phonons, as the bare bands' conductivity masses, averaged over each edge's carriers at 300 K", "program": "The DFT code and BoltzTraP2 26.3.1"}, "notes": ["A carrier's mass is the harmonic mean over directions.", "The distance to the next band is the least at one k-point, among the states within 0.1 eV of the edge.", "The moments are held in their order, which a real crystal may have lost at 300 K. Another order, even of nearly the same energy, can halve or double a heavy mass.", "The remaining notes are on the crystal's structure and ground state.", "r²SCAN can choose the wrong magnetic order, or give one to a crystal that really has none."], "caution": "Some of these results are doubtful; see the notes after them.", "values": {"electron_mass_mₑ": 3.1, "electron_masses_by_direction_mₑ": {"along b": 1.8, "at 6° from a": 4.5, "at 6° from the normal to the ab plane": 5.6}, "electron_density_of_states_mass_mₑ": 7.7, "effective_density_of_conduction_states_at_300_K_per_cm3": 5.3e+20, "distance_to_the_next_conduction_band_of_its_spin_eV": 0.09, "hole_mass_mₑ": 1.3, "hole_masses_by_direction_mₑ": {"at 13° from a": 0.66, "along b": 1.9, "at 13° from the normal to the ab plane": 2.9}, "hole_density_of_states_mass_mₑ": 1.5, "effective_density_of_valence_states_at_300_K_per_cm3": 4.6e+19, "distance_to_the_next_valence_band_of_its_spin_eV": 0.06}, "structure": {"cell": {"a": 6.089, "b": 10.555, "c": 6.834, "beta": 107.46}, "sites": [["Na", "4g", 0, 0.1667, 0], ["Mn", "2c", 0, 0, 0.5], ["Rh", "4h", 0, 0.3325, 0.5], ["S", "4i", 0.2652, 0, 0.3088], ["S", "8j", 0.2297, 0.1657, 0.6904]], "relaxed_in": "r²SCAN", "starting_structure": "a calculated one from the Alexandria database"}, "ground_state": {"method": "r²SCAN", "program": "dft", "energy_above_hull_meV_per_atom": 5, "magnetic_order": "antiferromagnetic"}, "notes_on_the_results": {"notes": ["The magnetic cell is twice as large as the crystal's primitive cell. That folds the bands, so the next band can be the same one, brought from another wavevector.", "The remaining notes are on the crystal's structure and ground state.", "Without a U, the gap in r²SCAN of a compound with moments on an open d shell can be several times too narrow."], "on_the_method": {"known_error": "We have no test on magnets or on bands as narrow as its electrons', whose masses depend strongly on the functional, and whose real carriers often hop as small polarons."}}, "run_times": {"this_property": ["r²SCAN single point with band energies, 6 runs (22 atoms, 96 k-points, spin-polarised): from 20 s (bands at 44 k-points) to 2.9 min (bands at 262 k-points) on 16 vCPUs, summing to 6.9 min.", "BoltzTraP2, band interpolation and Boltzmann transport (22 atoms, 16 bands, 542 irreducible k-points): 9 s on 4 vCPUs (AMD EPYC).", "Together these used 1.9 vCPU-hours."]}}